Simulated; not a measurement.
{"formula": "KNaY2Cl8", "space_group": "P2/m", "property": "band gap", "method": {"name": "HSE06, without phonons or spin–orbit coupling, but for the values that name the coupling", "program": "dft"}, "notes": ["HSE06's band edges were sought on its k-mesh, at points where the ground state's bands lie at or near their edges, and where its own levels pointed to a narrower gap. So a place that symmetry doesn't fix is usually taken from those bands, and is only rough.", "Coordinates of k are in the reciprocal axes of the conventional cell."], "values": {"band_gap_eV": 5.57, "gap_type": "indirect, but nearly direct", "valence_top_at": "zone-boundary point k = (0.5, 0, 0)", "conduction_bottom_at": "Γ", "least_direct_gap_eV": 5.59, "least_direct_gap_at": "near k = (0.05, 0, 0.18)", "band_gap_with_spin_orbit_eV": 5.56}, "structure": {"cell": {"a": 6.299, "b": 8.189, "c": 6.678, "beta": 92.55}, "sites": [["K", "1a", 0, 0, 0], ["Na", "1b", 0, 0.5, 0], ["Y", "2l", 0.5, 0.255, 0.5], ["Cl", "2m", 0.2733, 0, 0.6309], ["Cl", "2n", 0.2675, 0.5, 0.6461], ["Cl", "4o", 0.2638, 0.2694, 0.1752]], "relaxed_in": "r²SCAN+rVV10", "starting_structure": "a calculated one from the Alexandria database"}, "ground_state": {"method": "r²SCAN+rVV10", "program": "dft", "energy_above_hull_meV_per_atom": 53, "band_gap_eV": 4.65, "magnetic_order": "none"}, "notes_on_the_results": {"notes": ["The gap with spin–orbit coupling is HSE06's, less the 0.01 eV that the coupling takes from the gap in r²SCAN on this structure."], "on_the_method": {"known_error": "In our tests on ten ionic halides to which it gave 4 to 6 eV, HSE06 was 1.1 to 2.6 eV narrower than the measured band gap."}}, "run_times": {"this_property": ["HSE06 single point with band energies (12 atoms, 20 k-points, bands at 8 k-points): 16 s on 16 vCPUs (Intel Xeon).", "r²SCAN single point, 2 runs (12 atoms): 11 s (36 k-points) and 29 s (108 k-points) on 4 vCPUs (Intel Xeon).", "r²SCAN single point with band energies (12 atoms, 36 k-points, bands at 74 k-points): 14 s on 16 vCPUs (Intel Xeon).", "r²SCAN single point with band energies (12 atoms, 36 k-points, bands at 21 k-points): 19 s on 4 vCPUs (Intel Xeon).", "r²SCAN+SOC single point with band energies (12 atoms, 36 k-points, with a search for the band edges over many further k-points): 10 s on 16 vCPUs (AMD EPYC).", "Together these used 15 vCPU-minutes.", "Of these, the runs added for a study of the band edges with spin–orbit coupling (methods run: r²SCAN, r²SCAN+SOC) used 10 vCPU-minutes.", "A calculation may also rest on runs that weren't added for it."]}}